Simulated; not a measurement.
{"formula": "LaMg2Ir2", "space_group": "I4/mmm", "property": "Mössbauer parameters", "of": {"nucleus": "193Ir"}, "method": {"name": "r²SCAN", "program": "dft", "known_error": "These runs use's own PAW data, which differ from the ground state's."}, "notes": ["Spin–orbit coupling is left out, which can move the gradients at and beside Ir. In our tests it moved some heavy elements' by next to nothing, and Bi's in Bi₂Se₃ by over half."], "structure": {"cell": {"a": 4.203, "c": 11.716}, "sites": [["La", "2a", 0, 0, 0], ["Mg", "4d", 0, 0.5, 0.25], ["Ir", "4e", 0, 0, 0.3942]], "relaxed_in": "r²SCAN", "starting_structure": "a calculated one from the Alexandria database"}, "values": {"sites": {"Ir": {"isomer_shift_mm_per_s": 1.97, "quadrupole_splitting_mm_per_s": -1.03, "Vzz_1e21_V_per_m2": -6.66, "asymmetry": 0, "Vzz_axis": "along c (towards a neighbouring Ir)"}}}, "ground_state": {"method": "r²SCAN", "program": "dft", "energy_above_hull_meV_per_atom": 49, "magnetic_order": "none"}, "notes_on_the_results": {"notes": ["The parameters are for atoms at rest. Velocities are for the γ ray of 73 keV. The splitting has the sign of eQVzz, for the ground level's tabulated quadrupole moment Q of +751 mb (Stone, IAEA, INDC(NDS)-0833, 2021).", "By Löwdin's projections in the DFT code, Ir's d orbitals hold 8.47 electrons, and dxy + dx²−y² − (dxz + dyz)/2 − dz² is +0.18, with z along the axis of Vzz. These counts move charge from anions to cations, so they compare only between sites with like neighbours, and to about 0.03 electron. A positive imbalance makes Vzz more positive, but uneven p orbitals, which aren't counted, often outweigh it.", "The isomer shift is against Ir metal, from the density at the nucleus by a straight line that is fitted to the measured shifts of 7 sites. So few sites make the known error itself unsure, and five of them are complex ions, which we calculated in salts of our own choice.", "The remaining notes are on the crystal's structure and ground state.", "Spin–orbit coupling takes the ground state's density of states at the Fermi level from 0.40 to 0.49 per eV per atom."]}, "run_times": {"this_property": ["r²SCAN single point with electric field gradients (5 atoms, 4,000 k-points): 33 s on 4 vCPUs (Intel Xeon).", "r²SCAN single point with electric field gradients on a coarser k-mesh as a check (5 atoms, 1,944 k-points): 27 s on 4 vCPUs (Intel Xeon).", "r²SCAN single point (5 atoms, 864 k-points): 12 s on 4 vCPUs (AMD EPYC).", "Together these used 4.8 vCPU-minutes."]}}